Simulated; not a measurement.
{"step": "Al(C2H5)3Br* → Al(C2H5)2Br* + C2H5*", "face": "Al₃Sc(111)", "about": "Part of a network of reactions for the thermal atomic layer deposition of Al3Sc on itself. The slab was cut from the crystal at rev-vdW-DF2's lattice (a = 4.094 Å), and is 7.3 Å thick, with its lowest 50% of atoms held and Al and Sc outermost. In rev-vdW-DF2 it had the lowest surface energy of 9 endings of 5 low-index faces that aren't polar, each in its smallest cell, at chemical potentials midway between those of the film's equilibria with its two neighbouring solids. In rev-vdW-DF2's tests of this slab with Cl, CO and an adatom, a finer k-mesh than the energies' moved an energy of adsorption by up to 0.03 eV (2.3%), a wider cell (where the site was the same) by 0.04 eV (2.8%), and more held layers by 0.11 eV (7.6%), where the percentages are of those energies' mean size.", "method": "Plane-wave PAW DFT in our DFT code. rev-vdW-DF2 made the structures and vibrations, from starts that learned potentials proposed, and r²SCAN+rVV10, optB88-vdW and RPBE are single points on those structures. optB88-vdW is close kin to rev-vdW-DF2, so their agreement shows little, and RPBE has no dispersion, so it binds large fragments too weakly. A star marks what is adsorbed. Each fragment is alone in its cell on a clean face, where a film that grows is crowded and rough. Energies are electronic, with no zero-point energy unless they say so. The slab is Al48Sc16, with its lowest 32 atoms held, in a cell of 1.16 nm² by 27.5 Å, with a dipole correction. Its k-mesh is 2×2 shifted for structures and 3×3 shifted for energies, which are extrapolated from a Gaussian smearing of 0.2 eV. Each energy had a search for lower electronic states. rev-vdW-DF2's also tested for a magnet, and the other methods have spin only where it found one. Wavenumbers are with the slab held still, so by the reduced mass the stretch of a bond to one of its atoms is too low, by up to about half where that atom is much the lighter. Reactants and products are each at their lowest found, and apart, from runs that aren't among those timed here. Atoms count as bonded within 1.22 times the sum of their covalent radii plus 0.1 Å, and hollows of different stacking aren't told apart.", "search": "The learned potential PET-MAD began 18 scans and 40 guesses with the bonds half made, and refined the lowest, which it also tried at 24 other places. Another learned potential climbed from 32 copies of the lowest tops. DFT tried 2 of the lowest paths, and a lower one may exist. Moves between sites and conformers are taken to be faster than the step. One calculator jumped between all these structures, which is the likely cause of any warning on its trajectory's energy.", "known_errors": ["Against 15 barriers of small molecules on Ru, Rh, Ir and NiAl, derived from measurements (three are those of functionals that match molecular beams, one of them RPBE), the mean absolute error was 0.41 eV (46% of the mean size) in rev-vdW-DF2, 0.50 (55%) in r²SCAN+rVV10, 0.35 (39%) in optB88-vdW and 0.16 (18%) in RPBE. On average rev-vdW-DF2 put the 7 from the gas 0.56 eV (77%) too low, the 5 splittings on the surface 0.29 eV (31%) too low and the 3 recombinations 0.28 eV (22%) too high. In rev-vdW-DF2, 29 differences between them of over 0.2 eV (0.87 on average) were 58% off, and 86% had the right sign. So rev-vdW-DF2 missed our pass mark (0.2 eV and 25%, with differences under 50% off and 85% right in sign). RPBE met it. Trends between faces are barely tested. No measured case had a halogen, a precursor or a large ligand, or was on Mo or a silicide.", "In all 26 whole reactions that were checked against tabulated enthalpies (of metal halides, carbonyls and RuO₄), all four methods put the way from the gaseous precursor to the film too far uphill, by a mean 1.6 to 1.9 eV a molecule (47% to 57% of the mean size). Their spread doesn't show this error, and how it's shared among the steps is unknown.", "A random 162 steps were searched again on PET-MAD alone, about three times as hard and from another seed. In rev-vdW-DF2 its top was over 0.1 eV lower (about 14% of a typical barrier) in 24, and that much higher in 11. Only 10 of the lower ones were converged saddles that lead to the products, and those were at most 0.5 eV lower.", "As a test of the program alone, VASP made r²SCAN+rVV10 single points on the same structures for 1099 steps of smaller fragments without spin. Its barriers differed from our DFT code's by a mean 0.004 eV (0.6% of their mean size), and by at most 0.03."], "outcome": "The top is a saddle that was converged on DFT's forces, with a negative curvature along its mode. DFT relaxations from its two sides gave the structures before and after it. Those could stop at 0.05 eV/Å, so either may be a shelf and no true minimum. It's the highest point of a path of several stages, not all of which DFT followed. The reactants are still whole on both sides of this saddle, so it only changes how they're bound. This stage only stretches the bond past its limit, and the step then ends over a later saddle, 0.07 eV lower in rev-vdW-DF2.", "top_above_the_reactants_eV": {"rev-vdW-DF2": 0.32, "r²SCAN+rVV10": 0.27, "optB88-vdW": 0.38, "RPBE": 0.44, "range": "0.17 eV, 48% of their mean size (0.11 eV without RPBE)"}, "reaction_energy_eV": {"rev-vdW-DF2": -0.64, "r²SCAN+rVV10": -0.74, "optB88-vdW": -0.53, "RPBE": -0.36, "range": "0.38 eV, 67% of their mean size (0.21 eV without RPBE)", "signs": "agree"}, "rates": {"about": "By transition-state theory, at kT/h over the highest in free energy of the top and the two sides, with no tunnelling, diffusion or count of equivalent paths. Where two fragments meet, a constant is per site, and is to be multiplied by both coverages. The adsorbate's atoms vibrate harmonically on a rigid slab, with imaginary modes and those under 50 cm⁻¹ raised to that, which understates the entropy of what is loosely bound.", "°C": [200, 300, 400], "forward": {"rev-vdW-DF2_zero_point_change_to_the_top_eV": -0.02, "rev-vdW-DF2_prefactor_over_the_top_at_300_°C_per_s": "5.9e+11", "log10_rate_constant_per_s": {"rev-vdW-DF2": [8.6, 9.1, 9.5], "r²SCAN+rVV10": [9.1, 9.5, 9.9], "optB88-vdW": [8.0, 8.7, 9.1], "RPBE": [7.4, 8.1, 8.7], "range": [1.7, 1.4, 1.2], "range_without_RPBE": [1.1, 0.8, 0.8]}}, "backward": {"rev-vdW-DF2_zero_point_change_to_the_top_eV": 0.01, "rev-vdW-DF2_prefactor_over_the_top_at_300_°C_per_s": "8.9e+12", "log10_rate_constant_per_s": {"rev-vdW-DF2": [2.6, 4.4, 5.7], "r²SCAN+rVV10": [2.0, 4.0, 5.3], "optB88-vdW": [3.2, 4.9, 6.1], "RPBE": [4.3, 5.9, 6.9], "range": [2.3, 1.9, 1.6], "range_without_RPBE": [1.2, 0.9, 0.8]}}}, "in_rev-vdW-DF2": {"apart": {"Al(C2H5)3Br*": "Br to 1 Al and 1 Sc; C to 1 Sc", "Al(C2H5)2Br*": "Al to 2 Al and 1 Sc; Br to 1 Sc", "C2H5*": "C to 1 Al and 1 Sc; C to 1 Sc"}, "along_the_path": {"before": {"eV_against_the_top_on_the_structures_mesh": -0.18, "parting_Al1–C3_Å": 2.05, "bonded": "Br to 1 Sc; C to 1 Sc (×2); H to 1 Sc"}, "top": {"eV_against_the_top_on_the_structures_mesh": 0.0, "parting_Al1–C3_Å": 2.19, "bonded": "Br to 1 Sc; C to 1 Al and 1 Sc; C to 1 Sc; H to 1 Sc"}, "after": {"eV_against_the_top_on_the_structures_mesh": -0.14, "parting_Al1–C3_Å": 2.56, "bonded": "Br to 1 Sc; C to 1 Al and 1 Sc; C to 1 Sc"}}, "at_the_top": {"bonds_to_the_slab_Å": {"Br2–Sc(s)": [2.77], "C3–Al(s)": [2.53], "C3–Sc(s)": [2.81], "C6–Sc(s)": [2.69], "H7–Sc(s)": [2.16]}, "own_bonds_Å": {"Al1–Br2": 2.5, "Al1–C3": 2.19, "C3–C6": 1.51, "Al1–C10": 1.98, "C10–C13": 1.54, "Al1–C17": 1.98, "C17–C20": 1.54}, "bader_charge_e": -0.75, "bader_charges_e": {"Al1": 2.23, "Br2": -0.78, "C3": -0.75, "C6": -0.04, "C10": -0.65, "C13": 0.03, "C17": -0.66, "C20": 0.03}, "work_function_eV": {"clean": 4.43, "with_it": 4.23}, "d_band_centre_of_the_bonded_atoms_when_clean_eV": 1.95, "largest_move_of_a_slab_atom_Å": 0.21, "wavenumbers_cm-1": "291i 27 32 36 58 60 72 82 95 103 109 121 139 157 186 194 218 225 246 277 307 329 511 575 595 613 643 791 840 896 900 933 937 978 982 985 1051 1122 1172 1177 1212 1213 1315 1347 1362 1362 1380 1392 1397 1440 1443 1456 1458 1530 2558 2894 2900 2903 2905 2910 2934 2938 2943 2955 2963 2971 2977 3010 3029", "structure_Å": "Al1 0.00 0.00 3.77; Br2 -2.19 -0.61 2.74; C3 1.36 -0.39 2.10; H4 0.76 -1.31 2.00; H5 0.98 0.58 1.77; C6 2.77 -0.50 2.64; H7 3.49 -1.15 2.04; H8 3.23 0.49 2.76; H9 2.81 -1.02 3.61; C10 0.36 -1.45 5.06; H11 1.29 -1.22 5.62; H12 -0.44 -1.42 5.82; C13 0.44 -2.86 4.44; H14 -0.48 -3.12 3.91; H15 1.27 -2.95 3.72; H16 0.61 -3.64 5.20; C17 -0.04 1.95 4.09; H18 -0.55 2.13 5.05; H19 -0.69 2.41 3.33; C20 1.33 2.64 4.08; H21 1.26 3.72 4.29; H22 1.83 2.55 3.10; H23 2.02 2.21 4.83; Sc(s) -2.49 -0.57 -0.01; Sc(s) 3.20 -0.55 -0.01; Al(s) 0.36 -0.67 -0.21"}}, "run_times": ["a search for a fragment's poses with the learned potential PET-MAD (87 atoms): 1,178 s on 16 vCPUs (Intel Xeon).", "a search for a step's saddles with the learned potential PET-MAD (87 atoms): 2,069 s on 16 vCPUs (Intel Xeon).", "rev-vdW-DF2 search for a saddle and its ends in our DFT code, with the learned potential PET-MAD choosing the steps, 4 runs (87 atoms): 116 to 1,577 s each on 16 vCPUs (AMD EPYC, Intel Xeon).", "rev-vdW-DF2 relaxation of a slab in our DFT code (64 atoms): 17 s on 16 vCPUs (AMD EPYC).", "rev-vdW-DF2 single point on a slab in our DFT code, with a search for lower electronic states, 3 runs (64 to 87 atoms): 16 to 587 s each on 16 vCPUs (AMD EPYC, Intel Xeon).", "r²SCAN+rVV10 single point on a slab in our DFT code, with a search for lower electronic states, 2 runs (64 to 87 atoms): 87 to 139 s each on 16 vCPUs (AMD EPYC).", "optB88-vdW single point on a slab in our DFT code, with a search for lower electronic states, 2 runs (64 to 87 atoms): 23 to 153 s each on 16 vCPUs (AMD EPYC, Intel Xeon).", "RPBE single point on a slab in our DFT code, with a search for lower electronic states, 2 runs (64 to 87 atoms): 19 to 27 s each on 16 vCPUs (AMD EPYC).", "searches for saddles and their ends with a learned potential, and not DFT (87 atoms): 38 s on one shared H100.", "rev-vdW-DF2 relaxation of a held top in our DFT code, with the learned potential PET-MAD choosing the steps (87 atoms): 49 s on 16 vCPUs (AMD EPYC).", "rev-vdW-DF2 force constants of an adsorbate by finite differences in our DFT code, 4 runs (87 atoms): 278 to 489 s each on 16 vCPUs (AMD EPYC)."]}